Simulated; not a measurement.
{"series": "Monolayers of SnS's type, with Si and X", "what_changes": "the element X", "about": "These values are gathered from the members' own records, and the series may have further members that aren't given here. A pair of members is compared in the methods that have both. The methods disagree on it if two put it in opposite orders, each by more than any stated margin, and it's otherwise too close to tell if one is within that margin. Signs are counted likewise. A percentage is null where the mean size is within the margin. Agreement between methods doesn't show that they're right.", "quantities": [{"quantity": "the size of the polarisation along x, in pC/m", "methods_and_checks": ["Plane-wave PAW DFT in VASP, for free-standing layers with static nuclei, each in its method's own structure. Any values in HSE06 or the RPA are instead single points on the r²SCAN+rVV10 structures. Each layer's type of structure is assumed, and it may never have been made in that form. The layer has two puckered planes, in a rectangular cell of 4 atoms. Its polar shift is the metals' along x (armchair), against the chalcogens that they face across the layer. The barrier is the top of the path over the polar form, with that form's lattice held. A free lattice could instead turn its polar axis by way of the form with the shift along the diagonal, which lies far lower. Polarisations, energies and gaps weren't checked against measurements. r²SCAN+rVV10's polar displacements are 21% off those measured in bulk crystals."], "members": [{"member": "SiS", "note": "In r²SCAN+rVV10, r²SCAN, PBEsol and LDA another form lies lower. Its own record lists a doubt.", "r²SCAN+rVV10": 647.0, "r²SCAN": 648.0, "PBEsol": 632.0, "HSE06": 646.0}, {"member": "SiSe", "note": "In r²SCAN+rVV10, r²SCAN, PBEsol and LDA another form lies lower. In PBEsol and LDA its energies are single points with 20×20 k-points, which is finer than in most cases. Its own record lists a doubt.", "r²SCAN+rVV10": 600.0, "r²SCAN": 602.0, "PBEsol": 372.0, "HSE06": 597.0}], "agreement": {"margin": 2.0, "all methods": {"on_each_member's_sign": {"agree": 2, "disagree": 0}, "on_each_pair's_order": {"agree": 1, "disagree": 0}}, "r²SCAN against r²SCAN+rVV10": {"on_each_member's_sign": {"agree": 2, "disagree": 0}, "on_each_pair's_order": {"agree": 1, "disagree": 0}, "mean_difference": 1.5, "mean_absolute_difference_as_percent_of_the_mean_size": 0.2, "mean_absolute_difference_in_changes_between_members_as_percent_of_their_mean_size": 2.1}, "PBEsol against r²SCAN+rVV10": {"on_each_member's_sign": {"agree": 2, "disagree": 0}, "on_each_pair's_order": {"agree": 1, "disagree": 0}, "mean_difference": -122.0, "mean_absolute_difference_as_percent_of_the_mean_size": 19.5, "mean_absolute_difference_in_changes_between_members_as_percent_of_their_mean_size": 453.2}, "HSE06 against r²SCAN+rVV10": {"on_each_member's_sign": {"agree": 2, "disagree": 0}, "on_each_pair's_order": {"agree": 1, "disagree": 0}, "mean_difference": -2.0, "mean_absolute_difference_as_percent_of_the_mean_size": 0.3, "mean_absolute_difference_in_changes_between_members_as_percent_of_their_mean_size": 4.3}}}, {"quantity": "the barrier to uniform reversal with the lattice held, in meV per cell"}, {"quantity": "the energy with no polar shift over the polar form's, on that form's lattice, in meV per cell", "methods_and_checks": ["Plane-wave PAW DFT in VASP, for free-standing layers with static nuclei, each in its method's own structure. Any values in HSE06 or the RPA are instead single points on the r²SCAN+rVV10 structures. Each layer's type of structure is assumed, and it may never have been made in that form. The layer has two puckered planes, in a rectangular cell of 4 atoms. Its polar shift is the metals' along x (armchair), against the chalcogens that they face across the layer. The barrier is the top of the path over the polar form, with that form's lattice held. A free lattice could instead turn its polar axis by way of the form with the shift along the diagonal, which lies far lower. Polarisations, energies and gaps weren't checked against measurements. r²SCAN+rVV10's polar displacements are 21% off those measured in bulk crystals."], "members": [{"member": "SiS", "note": "In r²SCAN+rVV10, r²SCAN, PBEsol and LDA another form lies lower. Its own record lists a doubt.", "r²SCAN+rVV10": 1507.11, "r²SCAN": 1608.24, "PBEsol": 950.37, "HSE06": 1516.39}, {"member": "SiSe", "note": "In r²SCAN+rVV10, r²SCAN, PBEsol and LDA another form lies lower. In PBEsol and LDA its energies are single points with 20×20 k-points, which is finer than in most cases. Its own record lists a doubt.", "r²SCAN+rVV10": 1114.29, "r²SCAN": 1246.64, "PBEsol": 60.49, "HSE06": 1144.61}, {"member": "SiTe", "note": "In r²SCAN+rVV10, r²SCAN, PBEsol and LDA another form lies lower. In r²SCAN+rVV10, r²SCAN, PBEsol and LDA its energies are single points with 20×20 k-points, which is finer than in most cases. Its own record lists a doubt.", "r²SCAN+rVV10": 144.65, "r²SCAN": 192.71, "PBEsol": 28.34, "HSE06": 197.15}], "agreement": {"margin": 0.5, "all methods": {"on_each_member's_sign": {"agree": 3, "disagree": 0}, "on_each_pair's_order": {"agree": 3, "disagree": 0}}, "r²SCAN against r²SCAN+rVV10": {"on_each_member's_sign": {"agree": 3, "disagree": 0}, "on_each_pair's_order": {"agree": 3, "disagree": 0}, "mean_difference": 93.8, "mean_absolute_difference_as_percent_of_the_mean_size": 10.2, "mean_absolute_difference_in_changes_between_members_as_percent_of_their_mean_size": 6.2}, "PBEsol against r²SCAN+rVV10": {"on_each_member's_sign": {"agree": 3, "disagree": 0}, "on_each_pair's_order": {"agree": 3, "disagree": 0}, "mean_difference": -576.0, "mean_absolute_difference_as_percent_of_the_mean_size": 62.4, "mean_absolute_difference_in_changes_between_members_as_percent_of_their_mean_size": 68.8}, "HSE06 against r²SCAN+rVV10": {"on_each_member's_sign": {"agree": 3, "disagree": 0}, "on_each_pair's_order": {"agree": 3, "disagree": 0}, "mean_difference": 30.7, "mean_absolute_difference_as_percent_of_the_mean_size": 3.3, "mean_absolute_difference_in_changes_between_members_as_percent_of_their_mean_size": 3.2}}}, {"quantity": "the polar shift along x, in Å", "methods_and_checks": ["Plane-wave PAW DFT in VASP, for free-standing layers with static nuclei, each in its method's own structure. Any values in HSE06 or the RPA are instead single points on the r²SCAN+rVV10 structures. Each layer's type of structure is assumed, and it may never have been made in that form. The layer has two puckered planes, in a rectangular cell of 4 atoms. Its polar shift is the metals' along x (armchair), against the chalcogens that they face across the layer. The barrier is the top of the path over the polar form, with that form's lattice held. A free lattice could instead turn its polar axis by way of the form with the shift along the diagonal, which lies far lower. Polarisations, energies and gaps weren't checked against measurements. r²SCAN+rVV10's polar displacements are 21% off those measured in bulk crystals."], "members": [{"member": "SiS", "note": "In r²SCAN+rVV10, r²SCAN, PBEsol and LDA another form lies lower. Its own record lists a doubt.", "r²SCAN+rVV10": 0.844, "r²SCAN": 0.881, "PBEsol": 0.716}, {"member": "SiSe", "note": "In r²SCAN+rVV10, r²SCAN, PBEsol and LDA another form lies lower. In PBEsol and LDA its energies are single points with 20×20 k-points, which is finer than in most cases. Its own record lists a doubt.", "r²SCAN+rVV10": 0.744, "r²SCAN": 0.79, "PBEsol": 0.286}, {"member": "SiTe", "note": "In r²SCAN+rVV10, r²SCAN, PBEsol and LDA another form lies lower. In r²SCAN+rVV10, r²SCAN, PBEsol and LDA its energies are single points with 20×20 k-points, which is finer than in most cases. Its own record lists a doubt.", "r²SCAN+rVV10": 0.353, "r²SCAN": 0.389, "PBEsol": 0.225}], "agreement": {"margin": 0.01, "all methods": {"on_each_member's_sign": {"agree": 3, "disagree": 0}, "on_each_pair's_order": {"agree": 3, "disagree": 0}}, "r²SCAN against r²SCAN+rVV10": {"on_each_member's_sign": {"agree": 3, "disagree": 0}, "on_each_pair's_order": {"agree": 3, "disagree": 0}, "mean_difference": 0.0397, "mean_absolute_difference_as_percent_of_the_mean_size": 6.1, "mean_absolute_difference_in_changes_between_members_as_percent_of_their_mean_size": 2.0}, "PBEsol against r²SCAN+rVV10": {"on_each_member's_sign": {"agree": 3, "disagree": 0}, "on_each_pair's_order": {"agree": 3, "disagree": 0}, "mean_difference": -0.238, "mean_absolute_difference_as_percent_of_the_mean_size": 36.8, "mean_absolute_difference_in_changes_between_members_as_percent_of_their_mean_size": 67.2}}}, {"quantity": "the gap, in eV", "methods_and_checks": ["Plane-wave PAW DFT in VASP, for free-standing layers with static nuclei, each in its method's own structure. Any values in HSE06 or the RPA are instead single points on the r²SCAN+rVV10 structures. Each layer's type of structure is assumed, and it may never have been made in that form. The layer has two puckered planes, in a rectangular cell of 4 atoms. Its polar shift is the metals' along x (armchair), against the chalcogens that they face across the layer. The barrier is the top of the path over the polar form, with that form's lattice held. A free lattice could instead turn its polar axis by way of the form with the shift along the diagonal, which lies far lower. Polarisations, energies and gaps weren't checked against measurements. r²SCAN+rVV10's polar displacements are 21% off those measured in bulk crystals."], "members": [{"member": "SiS", "note": "In r²SCAN+rVV10, r²SCAN, PBEsol and LDA another form lies lower. Its own record lists a doubt.", "r²SCAN+rVV10": 1.598, "r²SCAN": 1.639, "PBEsol": 1.172, "PBEsol with spin–orbit coupling": 1.166, "HSE06": 2.093}, {"member": "SiSe", "note": "In r²SCAN+rVV10, r²SCAN, PBEsol and LDA another form lies lower. In PBEsol and LDA its energies are single points with 20×20 k-points, which is finer than in most cases. Its own record lists a doubt.", "r²SCAN+rVV10": 1.498, "r²SCAN": 1.559, "PBEsol": 0.345, "PBEsol with spin–orbit coupling": 0.333, "HSE06": 1.919}, {"member": "SiTe", "note": "In r²SCAN+rVV10, r²SCAN, PBEsol and LDA another form lies lower. In r²SCAN+rVV10, r²SCAN, PBEsol and LDA its energies are single points with 20×20 k-points, which is finer than in most cases. Its own record lists a doubt.", "r²SCAN+rVV10": 0.399, "r²SCAN": 0.476, "PBEsol": 0.185, "PBEsol with spin–orbit coupling": 0.155, "HSE06": 0.633}], "agreement": {"margin": 0.02, "all methods": {"on_each_member's_sign": {"agree": 3, "disagree": 0}, "on_each_pair's_order": {"agree": 3, "disagree": 0}}, "r²SCAN against r²SCAN+rVV10": {"on_each_member's_sign": {"agree": 3, "disagree": 0}, "on_each_pair's_order": {"agree": 3, "disagree": 0}, "mean_difference": 0.0597, "mean_absolute_difference_as_percent_of_the_mean_size": 5.1, "mean_absolute_difference_in_changes_between_members_as_percent_of_their_mean_size": 3.0}, "PBEsol against r²SCAN+rVV10": {"on_each_member's_sign": {"agree": 3, "disagree": 0}, "on_each_pair's_order": {"agree": 3, "disagree": 0}, "mean_difference": -0.598, "mean_absolute_difference_as_percent_of_the_mean_size": 51.3, "mean_absolute_difference_in_changes_between_members_as_percent_of_their_mean_size": 78.3}, "PBEsol with spin–orbit coupling against r²SCAN+rVV10": {"on_each_member's_sign": {"agree": 3, "disagree": 0}, "on_each_pair's_order": {"agree": 3, "disagree": 0}, "mean_difference": -0.614, "mean_absolute_difference_as_percent_of_the_mean_size": 52.7, "mean_absolute_difference_in_changes_between_members_as_percent_of_their_mean_size": 76.8}, "HSE06 against r²SCAN+rVV10": {"on_each_member's_sign": {"agree": 3, "disagree": 0}, "on_each_pair's_order": {"agree": 3, "disagree": 0}, "mean_difference": 0.383, "mean_absolute_difference_as_percent_of_the_mean_size": 32.9, "mean_absolute_difference_in_changes_between_members_as_percent_of_their_mean_size": 21.8}}}]}